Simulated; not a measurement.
{"formula": "MnTa2S6", "space_group": "C2/m", "property": "relaxed structure and formation energy", "method": {"name": "r²SCAN+rVV10", "program": "dft", "known_error": "On layered crystals in our tests, it missed measured formation enthalpies by 0.08 eV per atom and volumes by 1.9% on average. Its competing phases and elements may have used any of our builds. Put on one zero, their energies agreed within 0.13 meV per atom in nine of ten, but about one magnetic run in fifty ended in another state."}, "notes": ["A learned potential took the relaxation's first steps, and DFT finished it. No distortion of lower symmetry was looked for, except any that an order of spins or orbitals brings, so the crystal may be unstable against one.", "The values with spin–orbit coupling rest on a further run, with no atom moved and the spins started along c. All the others leave it out.", "The hull is built from a list of measured and predicted phases of these elements, in the same method. Most of those were relaxed by a learned potential and then loosely by DFT, which in a few left the potential's cell as it was.", "In our tests the cohesive energies of 22 transition metals missed by 0.4 eV per atom on average, and a compound carries its elements' errors in proportion.", "A label such as S1 counts that element's sites, in the structure's order.", "The formation energy is relative to antiferromagnetic δ-Mn (lower in r²SCAN+rVV10 than its usual form), bcc Ta and orthorhombic S₈.", "Its gap is called direct or indirect in the zone of the magnetic cell, which is 4 times as large as the crystal's primitive cell and folds its bands.", "r²SCAN+rVV10 can choose the wrong magnetic order, or give one to a crystal that really has none."], "caution": "Some of these results are doubtful; see the notes after them.", "values": {"formation_energy_eV_per_atom": -1.035, "energy_above_hull_meV_per_atom": 48, "cohesive_energy_eV_per_atom": 5.32, "band_gap_eV": 0.22, "gap_is_direct": false, "least_direct_gap_eV": 0.27, "density_g_per_cm3": 5.76, "volume_Å3_per_atom": 19.51, "magnetic_order": "antiferromagnetic", "kind_of_order_is_decided_in_this_method": true, "net_moment_μB_per_formula_unit": 0.0, "formation_energy_with_spin_orbit_eV_per_atom": -1.031, "band_gap_with_spin_orbit_eV": 0.22, "dimensions_of_bonding": 2, "is_polar": false, "nearest_neighbours_Å": {"Mn–S": 2.28, "Ta–S": 2.48}, "neighbours": {"Mn": "4 S (2 at 2.28 and 2 at 2.29 Å) and 4 Ta at 3.17 Å [MnS₄ square, angles 86 to 94°]", "Ta": "7 S at 2.48 to 2.60 Å and 2 Mn at 3.17 Å", "S1": "1 Mn at 2.29 Å and 2 Ta at 2.50 Å", "S2": "1 Mn at 2.28 Å and 2 Ta at 2.49 Å", "S3": "3 Ta (2 at 2.48 and 1 at 2.60 Å)"}, "shortest_distances_of_other_pairs_Å": {"Mn–Mn": 3.29, "Ta–Ta": 3.29}, "lowest_mixture_of_other_formulas": [{"formula": "MnTa4S8", "space_group": "P6_3/mmc", "share_of_atoms": 0.481, "formation_energy_eV_per_atom": -1.285, "structure_is_from": "the Materials Project"}, {"formula": "TaS3", "space_group": "P2_1/m", "share_of_atoms": 0.296, "formation_energy_eV_per_atom": -0.964, "structure_is_from": "the Materials Project"}, {"formula": "MnS2", "space_group": "P-3m1", "share_of_atoms": 0.222, "formation_energy_eV_per_atom": -0.8, "structure_is_by_analogy": true}], "energy_above_that_mixture_meV_per_atom": 48}, "structure": {"cell": {"a": 12.085, "b": 3.288, "c": 9.954, "beta": 117.39}, "sites": [["Mn", "2a", 0, 0, 0], ["Ta", "4i", 0.3195, 0, 0.7088], ["S", "4i", 0.0086, 0, 0.2345], ["S", "4i", 0.2123, 0, 0.124], ["S", "4i", 0.3371, 0, 0.4584]], "relaxed_in": "r²SCAN+rVV10", "before_relaxation": {"source": "a calculated one from the Alexandria database", "space_group": "C2/m", "cell": {"a": 13.612, "b": 3.295, "c": 10.552, "beta": 122.71}, "sites": [["Mn", "2a", 0, 0, 0], ["Ta", "4i", 0.3236, 0, 0.7095], ["S", "4i", 0.0169, 0, 0.2276], ["S", "4i", 0.1992, 0, 0.1296], ["S", "4i", 0.3272, 0, 0.4647]]}}, "notes_on_the_results": {"notes": ["Through its 4 S, Mn shares edges with 4 Ta. Through its 7 S, Ta shares faces with 2 Ta, and edges with 2 Mn and 2 Ta.", "The strongest bonds, judged by their lengths, form layers, and the shortest contact between those is S–S at 3.42 Å.", "Another structure of this formula, one from Alexandria in space group C2/m too but with its atoms arranged differently, lies 15 meV per atom below the crystal. That structure has a formation energy of −1.050 eV per atom and 20.9 Å³ per atom, and is listed with 9 atoms in its primitive cell. On its own mesh of k-points, that structure's gap is zero in r²SCAN+rVV10 (a full calculation may find another magnetic order, and a gap that differs by about 1 eV).", "A non-collinear magnetic order, of which none was calculated, is likely to be lower.", "Spin–orbit coupling changes the gap by at most a third, and on average narrows the direct gaps by under a third of the least one, so the bands are taken not to be inverted by it. Its band edges weren't searched for again with spin–orbit coupling, so its gap with that may be too wide.", "Calculated moments can open a gap as narrow as this crystal's in one that is really a metal, as r²SCAN's do in TaSe₂, though a real gap may also be wider."]}, "run_times": {"relaxation_and_ground_state": ["The learned potential PET-OMat, first guess at the structure, which DFT may not use (9 atoms): 7 s on 4 vCPUs (Intel Xeon).", "r²SCAN+rVV10 single point (9 atoms, 48 k-points, spin-polarised): 12 s on 4 vCPUs (AMD EPYC).", "r²SCAN+rVV10 single point, 18 runs (spin-polarised, light settings): from 7 s (9 atoms, 240 k-points) to 52 s (36 atoms, 72 k-points) on 16 vCPUs (AMD EPYC), summing to 6.5 min.", "r²SCAN+rVV10 relaxation, 7 runs (spin-polarised): from 10 s (9 atoms, 225 k-points, 2 steps) to 60 s (36 atoms, 60 k-points, 2 steps) on 16 vCPUs (AMD EPYC), summing to 3.9 min.", "r²SCAN+rVV10 single point with band energies, 4 runs (36 atoms, spin-polarised): from 26 s (24 k-points, bands at 13 k-points) to 2.1 min (60 k-points, bands at 138 k-points) on 16 vCPUs (AMD EPYC), summing to 4.7 min.", "r²SCAN+rVV10+SOC single point with band energies (36 atoms, 24 k-points, bands at 13 k-points): 94 s on 16 vCPUs (AMD EPYC).", "Together these used 4.5 vCPU-hours."]}}